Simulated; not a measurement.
{"formula": "Tl4La3CeSe8", "space_group": "R-3m", "property": "refractive index and optical absorption", "method": {"name": "r²SCAN+rVV10 by independent particles, moved to HSE06's gap, without excitons, local fields, phonons or spin–orbit coupling", "program": "dft", "known_error": "We have no test on magnets, and in our tests on 54 other crystals with direct gaps over 1.2 eV, it missed the refractive index measured below the gap by 3% on average."}, "notes": ["Spin–orbit coupling, which is left out, splits a partly filled f shell, and may change the gap and this spectrum markedly.", "The onsets share the error of HSE06's gap. We have no test on such magnets, and in our tests on 44 magnetic insulators of 3d metals HSE06 missed the measured gap by 0.7 eV on average.", "Coordinates of k are in the reciprocal axes of the conventional cell.", "The remaining notes are on the crystal's structure and ground state.", "r²SCAN leaves the 4f electron of trivalent Ce at the Fermi level, which can make an insulator a metal. A partly filled 4f shell has several states in r²SCAN, and a calculation can end in one that is up to 0.1 eV per atom above the lowest.", "r²SCAN+rVV10 can choose the wrong magnetic order, or give one to a crystal that really has none."], "caution": "The crystal's structure or ground state is in some doubt; see the notes after the results.", "structure": {"cell": {"a": 8.749, "c": 22.821}, "sites": [["Tl", "3a", 0, 0, 0], ["Tl", "9e", 0.5, 0, 0], ["La", "9d", 0.5, 0, 0.5], ["Ce", "3b", 0, 0, 0.5], ["Se", "6c", 0, 0, 0.2384], ["Se", "18h", 0.1654, 0.8346, 0.5714]], "relaxed_in": "r²SCAN+rVV10", "starting_structure": "a calculated one from the Alexandria database"}, "values": {"refractive_index_at_long_wavelengths": 2.5, "electronic_permittivity": 6.25, "refractive_index_at_589_nm": 2.64, "birefringence_at_long_wavelengths": 0.006, "birefringence_at_589_nm": 0.003, "abbe_number": null, "onset_of_direct_absorption_at_1_per_μm_eV": 3.74, "onset_above_band_gap_eV": 1.71, "onset_of_direct_absorption_at_10_per_μm_eV": 4.26, "direct_absorption_at_589_nm_per_μm": 0, "efficiency_of_an_ideal_solar_cell_0.5_μm_thick_by_direct_absorption_percent": 3.1}, "ground_state": {"method": "r²SCAN+rVV10", "program": "dft", "energy_above_hull_meV_per_atom": 0, "magnetic_order": "ferromagnetic", "kind_of_order_is_decided_in_this_method": false}, "notes_on_the_results": {"notes": ["Every transition is moved up by 1.22 eV, which makes the least direct gap 2.21 eV, as in HSE06. The band gap in HSE06 is 2.03 eV, and without phonons nothing is absorbed between the two. The calculated cell is nearly 4 copies of a smaller one, whose bands it folds together, so the least direct gap here may be an indirect gap of that smaller cell.", "The transition across r²SCAN+rVV10's least direct gap, at the zone-boundary point k = (0.5, 0, 0.5) in this cell's folded zone, is forbidden or nearly so: its Kane energy 2|p|²/m is under 0.01 eV. The first transition at that point whose mean Kane energy is 1 eV or more lies 2.38 eV higher.", "Direct absorption that is under 1 per μm, but can still matter in a thick piece, begins at the least direct gap of 2.21 eV.", "The polarisations' onsets lie close together: their spread, from where one reaches 1 per μm to where all do, is 0.05 eV.", "Up to 9 eV, the mean ε₂, smoothed by 0.1 eV, has a peak of 14 at 6.0 eV.", "The mean index rises by 0.1230 from 656 to 486 nm, for an Abbe number of 13.4, which doesn't count, since the crystal absorbs at or near those wavelengths.", "Sunlight (AM1.5G) offers 13.8 mA/cm² above the band gap of 2.03 eV, of which a film 500 nm thick on a mirror, with no reflection at its front, absorbs 2.0 by direct transitions. With only the radiative loss of a perfect absorber with that gap, a film's efficiency would be 3.1%. That is as uncertain as the absorption near the edge.", "The shift exceeds the gap that it corrects, so the strength of the absorption near the edge is uncertain. Where that absorption is strong, the index is uncertain too, even at long wavelengths. In a magnet one shift for all transitions is crude, and those within an ion's own shell, which colour many such crystals, are missing. With Tl, spin–orbit coupling could lower the edge by anything from almost nothing to about 1.2 eV, and no value from this spectrum is corrected for that. If p, d or f levels of Tl form a band edge, spin–orbit coupling mixes them, which can brighten a weak or forbidden transition, though not one that parity forbids. r²SCAN+rVV10 misplaces the f levels of La and Ce, so the transitions from or to them are unreliable.", "The remaining notes are on the crystal's structure and ground state.", "The magnetic order is undecided, since the lowest states are too close to rank with confidence.", "Beside the open 4f shell of trivalent Ce, the gap in r²SCAN+rVV10 usually opens at the 4f levels, and one of this size was typically a third of HSE06's in our tests."]}, "run_times": {"this_property": ["HSE06 single point with band energies (16 atoms, 16 k-points, bands at 5 k-points, spin-polarised): 12 min on 16 vCPUs (Intel Xeon).", "r²SCAN+rVV10 single point with independent-particle optics, 2 runs (16 atoms, 72 k-points, spin-polarised): 1.9 min (1 k-point for the optics, 74 empty bands) and 40 min (136 empty bands, k·p interpolation between the k-points) on 16 vCPUs.", "Together these used 14 vCPU-hours."]}}